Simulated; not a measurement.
{"formula": "Ba3LaY2Cu6O14", "space_group": "Fmm2", "property": "relaxed structure and formation energy", "method": {"name": "r²SCAN", "program": "dft", "known_error": "On oxides and halides in our tests, it missed measured formation enthalpies by 0.07 eV per atom and volumes by 1% on average. Its competing phases and elements may have used any of our builds. Put on one zero, their energies agreed within 0.13 meV per atom in nine of ten, but about one magnetic run in fifty ended in another state."}, "notes": ["The hull is built from a list of measured and predicted phases of these elements, in the same method. Most of those were relaxed by a learned potential and then loosely by DFT, which in a few left the potential's cell as it was.", "In our tests the cohesive energies of 22 transition metals missed by 0.4 eV per atom on average, and a compound carries its elements' errors in proportion.", "The states at the Fermi level are averaged over about 0.1 eV.", "A label such as Ba1 counts that element's sites, in the structure's order.", "Our list of phases has no other structure of this formula, so none was compared.", "Without a U, r²SCAN can turn an insulating oxide or halide with moments into a metal.", "r²SCAN can give a metal moments that are too large, or that the real one lacks, and can choose the wrong order."], "structure": {"cell": {"a": 7.59, "b": 7.774, "c": 23.105}, "sites": [["Ba", "4a", 0, 0, 0], ["Ba", "4a", 0, 0, 0.1852], ["Ba", "4a", 0, 0, 0.5023], ["La", "4a", 0, 0, 0.6845], ["Y", "4a", 0, 0, 0.3444], ["Y", "4a", 0, 0, 0.8415], ["Cu", "8b", 0.25, 0.25, 0.0947], ["Cu", "8b", 0.25, 0.25, 0.2704], ["Cu", "8b", 0.25, 0.25, 0.4128], ["O", "8b", 0.25, 0.25, 0.0149], ["O", "8b", 0.25, 0.25, 0.1748], ["O", "8c", 0, 0.2186, 0.7725], ["O", "8c", 0, 0.2435, 0.3997], ["O", "8d", 0.2166, 0, 0.6004], ["O", "8d", 0.2693, 0, 0.7801], ["O", "8d", 0.2419, 0, 0.9045]], "relaxed_in": "r²SCAN", "before_relaxation": {"source": "a calculated one from the Materials Project", "space_group": "Fmm2", "cell": {"a": 7.638, "b": 7.87, "c": 23.307}, "sites": [["Ba", "4a", 0, 0, 0], ["Ba", "4a", 0, 0, 0.185], ["Ba", "4a", 0, 0, 0.5017], ["La", "4a", 0, 0, 0.683], ["Y", "4a", 0, 0, 0.342], ["Y", "4a", 0, 0, 0.8415], ["Cu", "8b", 0.25, 0.25, 0.0943], ["Cu", "8b", 0.25, 0.25, 0.2703], ["Cu", "8b", 0.25, 0.25, 0.4136], ["O", "8b", 0.25, 0.25, 0.014], ["O", "8b", 0.25, 0.25, 0.1752], ["O", "8c", 0, 0.2452, 0.778], ["O", "8c", 0, 0.2492, 0.4008], ["O", "8d", 0.2144, 0, 0.6012], ["O", "8d", 0.2465, 0, 0.7777], ["O", "8d", 0.2499, 0, 0.9031]]}}, "values": {"formation_energy_eV_per_atom": -2.162, "energy_above_hull_meV_per_atom": 13, "cohesive_energy_eV_per_atom": 5.29, "band_gap_eV": 0.0, "states_at_fermi_level_per_eV_per_atom": 0.06, "unenhanced_sommerfeld_coefficient_mJ_per_K2_per_mol_of_atoms": 0.14, "density_g_per_cm3": 6.5, "volume_Å3_per_atom": 13.11, "magnetic_order": "antiferromagnetic", "kind_of_order_is_decided_in_this_method": true, "net_moment_μB_per_formula_unit": 0.0, "dimensions_of_bonding": 3, "is_polar": true, "nearest_neighbours_Å": {"Cu–O": 1.84, "Y–O": 2.28, "La–O": 2.55, "Ba–O": 2.73}, "neighbours": {"Ba1": "10 O at 2.74 to 3.16 Å", "Ba2": "10 O at 2.73 to 2.97 Å", "Ba3": "10 O at 2.73 to 3.03 Å", "La": "10 O at 2.55 to 3.01 Å", "Y1": "8 O (6 at 2.28 to 2.40 and 2 at 2.75 Å) [YO₈ cube]", "Y2": "8 O at 2.33 to 2.49 Å [YO₈ cube]", "Cu1": "4 O (1 at 1.84, 1 at 1.85 and 2 at 1.96 Å) [CuO₄ square, angles 86 to 94°]", "Cu2": "5 O (2 at 1.91, 2 at 1.96 and 1 at 2.21 Å) [CuO₅ square pyramid]", "Cu3": "5 O (2 at 1.92, 2 at 1.95 and 1 at 2.36 Å) [CuO₅ square pyramid]", "O1": "2 Cu at 1.84 and 2.36 Å (180° apart) and 4 Ba (2 at 2.73 and 2 at 2.74 Å)", "O2": "2 Cu at 1.85 and 2.21 Å (180° apart), 2 La at 2.73 Å and 2 Ba at 2.73 Å", "O3": "2 Cu at 1.91 Å (165° apart), 2 Y at 2.33 and 2.75 Å, 1 La at 2.65 Å and 1 Ba at 2.97 Å", "O4 and O7": "2 Cu at 1.92 to 1.95 Å (162 to 168° apart), 2 Y at 2.28 to 2.40 Å and 2 Ba at 2.87 to 3.06 Å", "O5": "2 Cu at 1.96 Å (163° apart), 1 La at 2.55 Å and 3 Ba (1 at 2.80, 1 at 2.91 and 1 at 3.16 Å)", "O6": "2 Cu at 1.96 Å (164° apart), 2 Y at 2.30 and 2.49 Å, 1 Ba at 2.80 Å and 1 La at 3.01 Å"}, "shortest_distances_of_other_pairs_Å": {"Y–Cu": 3.14, "Cu–Cu": 3.29, "Ba–Cu": 3.35, "La–Cu": 3.36, "La–Y": 3.63, "Ba–Y": 3.65, "Ba–La": 3.79, "Ba–Ba": 3.8, "Y–Y": 3.8}, "lowest_mixture_of_other_formulas": [{"formula": "Ba2LaCu4O8", "space_group": "Cmmm", "share_of_atoms": 0.577, "formation_energy_eV_per_atom": -1.875, "structure_is_by_analogy": true}, {"formula": "BaY2CuO5", "space_group": "Pnma", "share_of_atoms": 0.346, "formation_energy_eV_per_atom": -2.987, "structure_is_from": "the Materials Project"}, {"formula": "CuO", "space_group": "C2/c", "share_of_atoms": 0.077, "formation_energy_eV_per_atom": -0.771, "structure_is_from": "the Materials Project"}], "energy_above_that_mixture_meV_per_atom": 13}, "notes_on_the_results": {"notes": ["DFT reaches this structure both by itself and after a learned potential has taken the relaxation's first steps. No distortion of lower symmetry was looked for, except any that an order of spins or orbitals brings, so the crystal may be unstable against one.", "Through its 10 O, Ba1 shares faces with 4 Ba, 1 Y and 4 Cu, edges with 1 Ba and 4 Cu, and corners with 4 Ba, 2 La and 4 Y. Through its 10 O, Ba2 shares faces with 4 La, 1 Y and 4 Cu, edges with 1 Ba and 4 Cu, and corners with 6 Ba and 4 Y. Through its 10 O, Ba3 shares faces with 4 Ba, 1 Y and 4 Cu, edges with 1 La and 4 Cu, and corners with 6 Ba and 4 Y. Through its 10 O, La shares faces with 4 Ba, 1 Y and 4 Cu, edges with 1 Ba and 4 Cu, and corners with 2 Ba, 4 La and 4 Y. Through its 8 O, Y1 shares faces with 2 Ba, edges with 4 Y and 8 Cu, and corners with 4 Ba and 4 La. Through its 8 O, Y2 shares faces with 1 Ba and 1 La, edges with 4 Y and 8 Cu, and corners with 8 Ba. Through its 4 O, Cu1 shares edges with 6 Ba and 2 La, and corners with 4 Cu (Cu–O–Cu 163 to 180°). Through its 5 O, Cu2 shares faces with 2 Ba and 2 La, edges with 4 Y, and corners with 5 Cu (Cu–O–Cu 164 to 180°). Through its 5 O, Cu3 shares faces with 4 Ba, edges with 4 Y, and corners with 5 Cu (Cu–O–Cu 162 to 180°).", "The formation energy is relative to bcc Ba, double hcp La, hcp Y (ferromagnetic in r²SCAN, unlike the real metal; the moments lower that metal by about 40 meV per Y atom), fcc Cu and O₂ molecules."]}, "run_times": {"relaxation_and_ground_state": ["The learned potential PET-MAD, first guess at the structure, which DFT may not use (26 atoms): 19 s on 4 vCPUs (AMD EPYC).", "r²SCAN single point, 3 runs (26 atoms): from 38 s (72 k-points, light settings) to 55 s (25 k-points, spin-polarised) on 4 vCPUs (AMD EPYC), summing to 2.4 min.", "r²SCAN single point, 11 runs (spin-polarised): from 21 s (26 atoms, 72 k-points, light settings) to 2.4 min (52 atoms, 36 k-points, light settings) on 16 vCPUs (AMD EPYC), summing to 10 min.", "r²SCAN relaxation, 3 runs (26 atoms, spin-polarised): from 31 s (48 k-points, 5 steps) to 2.2 min (135 k-points, 7 steps) on 16 vCPUs (AMD EPYC), summing to 4.2 min.", "r²SCAN single point with band energies (26 atoms, 243 k-points, bands at 184 k-points, spin-polarised): 2.8 min on 16 vCPUs (AMD EPYC).", "Together these used 4.8 vCPU-hours."]}}